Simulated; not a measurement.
{"formula": "UCu4Al8", "space_group": "I4/mmm", "property": "vacancy", "of": {"defect": "Cu vacancy", "charge": 0}, "method": {"name": "r²SCAN supercell, relaxed in a fixed cell", "program": "dft", "known_error": "In 25 pure metals the vacancy's energy was 0.3 eV from the measured one on average and up to 1.1 eV off; no alloy or metallic compound was checked, and of magnetic compounds only two oxides, whose O vacancies were 0.3 and 0.9 eV too high."}, "notes": ["It is in an antiferromagnetic supercell of 78 atoms that repeats every 9.8 Å.", "In the compound the chemical potential of Cu is at most its element's, and wherever it is lower, the vacancy costs less by as much.", "The values leave out spin–orbit coupling.", "The remaining notes are on the crystal's structure and ground state.", "A partly filled 5f shell has several states in r²SCAN, and a calculation can end in one that is up to 0.1 eV per atom above the lowest, with another gap and another ranking of the magnetic orders. In our tests, r²SCAN's volumes for metals with moments on uranium ran from 4% too small to 7% too large.", "DFT can miss strong correlation in the 5f bands of uranium, so the real states at the Fermi level may be quite different.", "r²SCAN can give a metal moments that are too large, or that the real one lacks, and can choose the wrong order."], "caution": "Some of these results are doubtful; see the notes after them.", "values": {"formation_energy_with_its_atom_put_in_its_element_eV": 1.07, "the_same_with_no_atom_moved_eV": 1.15, "element_as": "fcc Cu (space group Fm-3m)", "change_of_net_moment_muB": 0.0}, "structure": {"cell": {"a": 8.783, "c": 5.081}, "sites": [["U", "2a", 0, 0, 0], ["Cu", "8f", 0.25, 0.25, 0.25], ["Al", "8i", 0.3477, 0, 0], ["Al", "8j", 0.2817, 0.5, 0]], "relaxed_in": "r²SCAN", "starting_structure": "a calculated one from the Materials Project"}, "ground_state": {"method": "r²SCAN", "program": "dft", "energy_above_hull_meV_per_atom": 0, "magnetic_order": "antiferromagnetic"}, "notes_on_the_results": {"notes": ["A magnetic order or a slight distortion makes its Cu atoms unlike, and this is the cheapest that was calculated.", "Relaxing moves the nearest atoms: 2 Cu by 0.03 Å inwards; 8 Al by 0.03 Å inwards on average.", "A learned potential (PET-OMat) gave DFT its first guesses, and found no other low minimum by pushing the atoms around this vacancy. Also relaxed: another Cu, 0.06 eV higher (its largest move is Al's 0.07 Å).", "The supercell may have ended in another state of the 5f electrons than the perfect crystal, which would shift this energy.", "The remaining notes are on the crystal's structure and ground state.", "Learned potentials relaxed some other structures of this formula and put them higher, and DFT didn't calculate them, so one may still be lower.", "The ground state's moments on uranium are the spins alone, without the orbital moments that spin–orbit coupling brings. The real moments on uranium, and their order, may be quite different, and in many such metals they vanish.", "In its magnetic order, a distortion strains the crystal by up to 0.2%, which is averaged out in the structure that is given."]}, "run_times": {"this_property": ["The learned potential PET-OMat, relaxations of a supercell with a vacancy (77 atoms, 2 defect positions): 48 s on 16 vCPUs (AMD EPYC).", "r²SCAN relaxation in a fixed cell, 3 runs (16 k-points, spin-polarised, 4 steps): from 1.8 min to 2.1 min (both of those: 77 atoms) on 16 vCPUs (AMD EPYC), summing to 5.8 min.", "r²SCAN single point, 6 runs (spin-polarised): from 11 s (26 atoms, 48 k-points) to 11 min (77 atoms, 128 k-points) on 16 vCPUs (AMD EPYC), summing to 22 min.", "Together these used 7.5 vCPU-hours.", "Its runs, timed or not, include those on the perfect crystal, but not any shared ones behind its element's energy."]}}